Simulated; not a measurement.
{"formula": "CuHfF6", "space_group": "I4/mmm", "property": "Bader charges", "method": {"name": "r²SCAN+U (U = 3 eV on Cu), with Bader's analysis of the density", "program": "our DFT code", "known_error": "In our tests on over 100 crystals, our DFT code's and VASP's mean charges of an element differed by 0.01 e in the median, and by about 0.3 e at most, in perchlorates, where our DFT code's match a calculation with all the electrons."}, "notes": ["A Bader charge is not an oxidation state: in a salt it's usually smaller, and in an alloy it also counts how the atoms share the space.", "Our own script averages the atoms' charges, and gives any maximum of the density on a bond between two like atoms of a non-metal or metalloid to those atoms.", "The values leave out spin–orbit coupling.", "The remaining notes are on the crystal's structure and ground state.", "In our tests on five chlorides and bromides, the gap in r²SCAN with a U was up to 1.5 eV too narrow. We have tested no fluoride, whose gap may be several eV too narrow.", "r²SCAN+U can choose the wrong magnetic order, or give one to a crystal that really has none.", "With a U, an order of the d orbitals can distort a crystal far more than it really does."], "values": {"mean_charges_e": {"Cu": 1.54, "Hf": 2.94, "F": -0.75}, "mean_basin_volumes_Å3": {"Cu": 8.7, "Hf": 9.8, "F": 16.1}}, "structure": {"cell": {"a": 5.734, "c": 7.827}, "sites": [["Cu", "2a", 0, 0, 0], ["Hf", "2b", 0, 0, 0.5], ["F", "4e", 0, 0, 0.2423], ["F", "8h", 0.2546, 0.2546, 0]], "relaxed_in": "r²SCAN+U (U = 3 eV on Cu)", "starting_structure": "a calculated one from the Open Quantum Materials Database"}, "ground_state": {"method": "r²SCAN+U", "program": "our DFT code", "energy_above_hull_meV_per_atom": 39, "magnetic_order": "antiferromagnetic"}, "notes_on_the_results": {"notes": ["The basins leave out 10% of the cell, where the density is under 0.001 electrons per bohr³.", "The remaining notes are on the crystal's structure and ground state.", "The crystal's relaxation began in space group Fm-3m with 8 atoms in the primitive cell, and didn't keep that symmetry.", "Another structure of this formula, one built by analogy with a form of CuZrF₆, in space group P-1, lies 7 meV per atom below the crystal."]}, "run_times": {"this_property": ["Our DFT code, r²SCAN+U single point with Bader charges (16 atoms, 256 k-points, spin-polarised): 43 s on 16 vCPUs (AMD EPYC)."]}}